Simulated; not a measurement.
{"series": "AlN with n Mg on cation sites and n Ti on cation sites, in a cell of 48 formula units, as a film at 0% strain", "what_changes": "the number n", "about": "These values are gathered from the members' own records, and the series may have further members that aren't given here. A pair of members is compared in the methods that have both. The methods disagree on it if two put it in opposite orders, each by more than any stated margin, and it's otherwise too close to tell if one is within that margin. Signs are counted likewise. A percentage is null where the mean size is within the margin. Agreement between methods doesn't show that they're right.", "quantities": [{"quantity": "the wurtzite phase's gap, in eV", "methods_and_checks": ["DFT, from structures that the learned potential PET-MAD proposed. Each semilocal functional has its own relaxations, and any other method is a single point on those of r²SCAN+rVV10. A film is a bulk cell, strained from its own composition's stress-free wurtzite phase. The gap counts a defect's level. The nearest checks against measurements follow. The HSE06 gap, against AlScN, AlBN, AlYN and ZnMgO films: 12% off on 13 values (mark 10%); the changes are 39% off; 7 of 8 go the right way. This missed our marks."], "members": [{"member": "n = 0 (Al48N48)", "r²SCAN+rVV10": 4.89, "r²SCAN": 4.9, "PBEsol": 4.11, "LDA": 4.42, "HSE06": 5.63, "G₀W₀@r²SCAN": 6.42}, {"member": "n = 4 (Al40Mg4Ti4N48)", "r²SCAN+rVV10": 2.28, "r²SCAN": 2.28, "PBEsol": 1.98, "LDA": 1.97, "HSE06": 3.21}, {"member": "n = 8 (Al32Mg8Ti8N48)", "r²SCAN+rVV10": 1.82, "r²SCAN": 1.82, "PBEsol": 1.56, "LDA": 1.54, "HSE06": 2.74}], "agreement": {"margin": 0.03, "all methods": {"on_each_member's_sign": {"agree": 3, "disagree": 0}, "on_each_pair's_order": {"agree": 3, "disagree": 0}}, "r²SCAN against r²SCAN+rVV10": {"on_each_member's_sign": {"agree": 3, "disagree": 0}, "on_each_pair's_order": {"agree": 3, "disagree": 0}, "mean_difference": 0.00333, "mean_absolute_difference_as_percent_of_the_mean_size": 0.1, "mean_absolute_difference_in_changes_between_members_as_percent_of_their_mean_size": 0.3}, "PBEsol against r²SCAN+rVV10": {"on_each_member's_sign": {"agree": 3, "disagree": 0}, "on_each_pair's_order": {"agree": 3, "disagree": 0}, "mean_difference": -0.447, "mean_absolute_difference_as_percent_of_the_mean_size": 14.9, "mean_absolute_difference_in_changes_between_members_as_percent_of_their_mean_size": 16.9}, "LDA against r²SCAN+rVV10": {"on_each_member's_sign": {"agree": 3, "disagree": 0}, "on_each_pair's_order": {"agree": 3, "disagree": 0}, "mean_difference": -0.353, "mean_absolute_difference_as_percent_of_the_mean_size": 11.8, "mean_absolute_difference_in_changes_between_members_as_percent_of_their_mean_size": 6.2}, "HSE06 against r²SCAN+rVV10": {"on_each_member's_sign": {"agree": 3, "disagree": 0}, "on_each_pair's_order": {"agree": 3, "disagree": 0}, "mean_difference": 0.863, "mean_absolute_difference_as_percent_of_the_mean_size": 28.8, "mean_absolute_difference_in_changes_between_members_as_percent_of_their_mean_size": 6.2}}}, {"quantity": "the barrier to uniform reversal by the layered hexagonal structure, in meV per formula unit", "methods_and_checks": ["DFT, from structures that the learned potential PET-MAD proposed. Each semilocal functional has its own relaxations, and any other method is a single point on those of r²SCAN+rVV10. A film is a bulk cell, strained from its own composition's stress-free wurtzite phase. A barrier is its top over the starting state, so it leaves out the larger climb from any lower structure on the way. Barriers have no measured values. The nearest checks against measurements follow, for r²SCAN+rVV10. The steepest slope of a uniform reversal's energy against its polarisation, in stress-free cells, against alloy films' coercive fields: 4.0 times as large on 9 values (mark 50%). This missed our marks. In clamped AlScN it's 6 times. Films switch by nuclei and moving walls. That slope's relative changes, against those of coercive fields: the changes are 39% off; 12 of 14 go the right way. This met our marks."], "members": [{"member": "n = 0 (Al48N48)", "r²SCAN+rVV10": 434.9, "r²SCAN": 440.3, "PBEsol": 397.0, "LDA": 405.3, "HSE06": 431.1, "RPA@r²SCAN": 435.8}, {"member": "n = 4 (Al40Mg4Ti4N48)", "r²SCAN+rVV10": 318.9, "r²SCAN": 325.7, "PBEsol": 283.1, "LDA": 284.1, "HSE06": 316.3}, {"member": "n = 8 (Al32Mg8Ti8N48)", "r²SCAN+rVV10": 253.0, "r²SCAN": 262.0, "PBEsol": 220.0, "LDA": 214.0, "HSE06": 253.6}], "agreement": {"margin": 2.0, "all methods": {"on_each_member's_sign": {"agree": 3, "disagree": 0}, "on_each_pair's_order": {"agree": 3, "disagree": 0}}, "r²SCAN against r²SCAN+rVV10": {"on_each_member's_sign": {"agree": 3, "disagree": 0}, "on_each_pair's_order": {"agree": 3, "disagree": 0}, "mean_difference": 7.07, "mean_absolute_difference_as_percent_of_the_mean_size": 2.1, "mean_absolute_difference_in_changes_between_members_as_percent_of_their_mean_size": 2.0}, "PBEsol against r²SCAN+rVV10": {"on_each_member's_sign": {"agree": 3, "disagree": 0}, "on_each_pair's_order": {"agree": 3, "disagree": 0}, "mean_difference": -35.6, "mean_absolute_difference_as_percent_of_the_mean_size": 10.6, "mean_absolute_difference_in_changes_between_members_as_percent_of_their_mean_size": 2.7}, "LDA against r²SCAN+rVV10": {"on_each_member's_sign": {"agree": 3, "disagree": 0}, "on_each_pair's_order": {"agree": 3, "disagree": 0}, "mean_difference": -34.5, "mean_absolute_difference_as_percent_of_the_mean_size": 10.3, "mean_absolute_difference_in_changes_between_members_as_percent_of_their_mean_size": 5.2}, "HSE06 against r²SCAN+rVV10": {"on_each_member's_sign": {"agree": 3, "disagree": 0}, "on_each_pair's_order": {"agree": 3, "disagree": 0}, "mean_difference": -1.93, "mean_absolute_difference_as_percent_of_the_mean_size": 0.7, "mean_absolute_difference_in_changes_between_members_as_percent_of_their_mean_size": 2.4}}}, {"quantity": "the barrier on the lowest free path found, in meV per formula unit", "methods_and_checks": ["DFT, from structures that the learned potential PET-MAD proposed. Each semilocal functional has its own relaxations, and any other method is a single point on those of r²SCAN+rVV10. A film is a bulk cell, strained from its own composition's stress-free wurtzite phase. A barrier is its top over the starting state, so it leaves out the larger climb from any lower structure on the way. On a free path the rows of atoms needn't reverse in step, so its barrier depends on the cell's size. The main method is r²SCAN+rVV10. The other methods have only the saddle that is highest in the main one. Barriers have no measured values. The nearest checks against measurements follow, for r²SCAN+rVV10. The steepest slope of a uniform reversal's energy against its polarisation, in stress-free cells, against alloy films' coercive fields: 4.0 times as large on 9 values (mark 50%). This missed our marks. In clamped AlScN it's 6 times. Films switch by nuclei and moving walls. That slope's relative changes, against those of coercive fields: the changes are 39% off; 12 of 14 go the right way. This met our marks."], "members": [{"member": "n = 0 (Al48N48)", "r²SCAN+rVV10": 95.9, "r²SCAN": 92.2, "PBEsol": 93.6, "LDA": 97.3, "HSE06": 93.0}, {"member": "n = 4 (Al40Mg4Ti4N48)", "r²SCAN+rVV10": 79.9, "r²SCAN": 76.4, "PBEsol": 77.2, "LDA": 80.4, "HSE06": 76.2}, {"member": "n = 8 (Al32Mg8Ti8N48)", "r²SCAN+rVV10": 68.6, "r²SCAN": 66.7, "PBEsol": 64.5, "LDA": 66.8, "HSE06": 65.9}], "agreement": {"margin": 2.0, "all methods": {"on_each_member's_sign": {"agree": 3, "disagree": 0}, "on_each_pair's_order": {"agree": 3, "disagree": 0}}, "r²SCAN against r²SCAN+rVV10": {"on_each_member's_sign": {"agree": 3, "disagree": 0}, "on_each_pair's_order": {"agree": 3, "disagree": 0}, "mean_difference": -3.03, "mean_absolute_difference_as_percent_of_the_mean_size": 3.7, "mean_absolute_difference_in_changes_between_members_as_percent_of_their_mean_size": 6.6}, "PBEsol against r²SCAN+rVV10": {"on_each_member's_sign": {"agree": 3, "disagree": 0}, "on_each_pair's_order": {"agree": 3, "disagree": 0}, "mean_difference": -3.03, "mean_absolute_difference_as_percent_of_the_mean_size": 3.7, "mean_absolute_difference_in_changes_between_members_as_percent_of_their_mean_size": 6.6}, "LDA against r²SCAN+rVV10": {"on_each_member's_sign": {"agree": 3, "disagree": 0}, "on_each_pair's_order": {"agree": 3, "disagree": 0}, "mean_difference": 0.0333, "mean_absolute_difference_as_percent_of_the_mean_size": 1.5, "mean_absolute_difference_in_changes_between_members_as_percent_of_their_mean_size": 11.7}, "HSE06 against r²SCAN+rVV10": {"on_each_member's_sign": {"agree": 3, "disagree": 0}, "on_each_pair's_order": {"agree": 3, "disagree": 0}, "mean_difference": -3.1, "mean_absolute_difference_as_percent_of_the_mean_size": 3.8, "mean_absolute_difference_in_changes_between_members_as_percent_of_their_mean_size": 3.7}}}, {"quantity": "the polarisation that reverses by the layered hexagonal structure, in μC/cm²", "methods_and_checks": ["DFT, from structures that the learned potential PET-MAD proposed. Each semilocal functional has its own relaxations, and any other method is a single point on those of r²SCAN+rVV10. A film is a bulk cell, strained from its own composition's stress-free wurtzite phase. The nearest checks against measurements follow, for r²SCAN+rVV10. The polarisation, against the remanent one of AlScN, AlBN, AlYN, AlGdN, GaScN and ZnMgO films: 7% off on 15 values (mark 10%); the changes are 37% off; 6 of 6 go the right way. This met our marks."], "members": [{"member": "n = 0 (Al48N48)", "r²SCAN+rVV10": 134.9, "r²SCAN": 134.7, "PBEsol": 133.8, "LDA": 136.0}, {"member": "n = 4 (Al40Mg4Ti4N48)", "r²SCAN+rVV10": 129.0, "r²SCAN": 128.9, "PBEsol": 127.7, "LDA": 129.6}, {"member": "n = 8 (Al32Mg8Ti8N48)", "r²SCAN+rVV10": 124.4, "r²SCAN": 124.5, "PBEsol": 123.2, "LDA": 124.7}], "agreement": {"margin": 0.3, "all methods": {"on_each_member's_sign": {"agree": 3, "disagree": 0}, "on_each_pair's_order": {"agree": 3, "disagree": 0}}, "r²SCAN against r²SCAN+rVV10": {"on_each_member's_sign": {"agree": 3, "disagree": 0}, "on_each_pair's_order": {"agree": 3, "disagree": 0}, "mean_difference": -0.0667, "mean_absolute_difference_as_percent_of_the_mean_size": 0.1, "mean_absolute_difference_in_changes_between_members_as_percent_of_their_mean_size": 2.9}, "PBEsol against r²SCAN+rVV10": {"on_each_member's_sign": {"agree": 3, "disagree": 0}, "on_each_pair's_order": {"agree": 3, "disagree": 0}, "mean_difference": -1.2, "mean_absolute_difference_as_percent_of_the_mean_size": 0.9, "mean_absolute_difference_in_changes_between_members_as_percent_of_their_mean_size": 1.9}, "LDA against r²SCAN+rVV10": {"on_each_member's_sign": {"agree": 3, "disagree": 0}, "on_each_pair's_order": {"agree": 3, "disagree": 0}, "mean_difference": 0.667, "mean_absolute_difference_as_percent_of_the_mean_size": 0.5, "mean_absolute_difference_in_changes_between_members_as_percent_of_their_mean_size": 7.6}}}]}